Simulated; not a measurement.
{"formula": "Na2Mn3Cl8", "space_group": "R-3m", "property": "a calculation that gave no result", "of": {"calculation": "magnetocrystalline anisotropy", "settings": {"functional": "r2SCAN", "self-consistent": false}}, "method": {"name": "magnetocrystalline anisotropy, for the crystal as relaxed in r²SCAN+U (U = 1.7 eV on Mn)", "program": "dft"}, "notes": ["The remaining notes are on the crystal's structure and ground state.", "In our tests on five chlorides and bromides, the gap in r²SCAN with a U was up to 1.5 eV too narrow.", "r²SCAN+U can choose the wrong magnetic order, or give one to a crystal that really has none."], "caution": "The crystal's structure or ground state is in some doubt; see the notes after the results.", "structure": {"cell": {"a": 7.46, "c": 19.616}, "sites": [["Na", "6c", 0, 0, 0.3418], ["Mn", "9d", 0.5, 0, 0.5], ["Cl", "6c", 0, 0, 0.0952], ["Cl", "18h", 0.1585, 0.8415, 0.2399]], "relaxed_in": "r²SCAN+U (U = 1.7 eV on Mn)", "starting_structure": "a measured one from the Crystallography Open Database"}, "ground_state": {"method": "r²SCAN+U", "program": "dft", "energy_above_hull_meV_per_atom": 1, "magnetic_order": "antiferromagnetic", "kind_of_order_is_decided_in_this_method": false}, "notes_on_the_results": {"notes": ["The anisotropy is not settled, since the spins' response to spin–orbit coupling comes out unstable. An unstable response may be the method's fault, or the calculated collinear order may be no minimum.", "The remaining notes are on the crystal's structure and ground state.", "The magnetic order is undecided, since the lowest states are too close to rank with confidence.", "The gap depends on the order: in r²SCAN+U and on the same k-points, another state, with a net moment of 15.0 μB per formula unit, has a gap that is 0.06 eV narrower."]}, "run_times": {"this_calculation": ["r²SCAN single point with force-theorem magnetic anisotropy, stopped by an error, 3 runs (26 atoms, 25 k-points, spin-polarised): 24 to 73 s each on 16 vCPUs (AMD EPYC), summing to 2.2 min."]}}